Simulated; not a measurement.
{"formula": "Ga7BN8", "space_group": "Cm", "property": "point defect", "of": {"defect": "interstitial N"}, "method": {"name": "HSE06 supercell at one k-point, with the atoms relaxed from where r²SCAN left them after a search in PBEsol, and corrected for its size, with r²SCAN's changes of energy in a larger supercell of 128 atoms", "program": "VASP 6.6.1, with our DFT code for the band gap and the permittivities, and pydefect 0.10.1 for the correction", "known_error": "This sort of defect wasn't checked systematically, but donors' levels deeper than 0.1 eV were 0.3 eV from measured ones on average, and anion vacancies' 0.5 eV; those tests had no larger supercell and no relaxation in the hybrid."}, "notes": ["Charges from +3 to −3 were calculated, in a supercell of 64 atoms whose images lie 9.6 Å apart. There, at one mean-value k-point, away from Γ, VASP relaxed 108 defect structures with PBEsol, and then, with r²SCAN, the best at each charge that the defect held. A relaxation stops, often at its first step in the second functional, once it is predicted to gain under 4 meV more in the first or 8 meV in the second, and that gain is counted. One that runs out of steps may have up to 50 meV left. The size correction (after Kumagai and Oba) uses a static permittivity of 10.2 to 10.7 by axis.", "Each charge's spin was chosen in PBEsol, at a k-point that splits degenerate levels, so a higher one may be the true one. Only its likeliest places were calculated, so a lower one may have been missed. Only the nearest neighbours are listed, so longer bonds may be left out.", "The remaining notes are on the crystal's structure and ground state.", "The gap in r²SCAN is typically 20 to 30% too narrow, by our tests."], "caution": "Some of these results are doubtful; see the notes after them.", "structure": {"cell": {"a": 10.127, "b": 6.215, "c": 7.377, "beta": 133.1}, "sites": [["Ga", "2a", 0, 0, 0], ["Ga", "2a", 0.0972, 0, 0.6761], ["Ga", "2a", 0.5184, 0, 0.0025], ["Ga", "4b", 0.2661, 0.2506, 0.5136], ["Ga", "4b", 0.3446, 0.2446, 0.1737], ["B", "2a", 0.5934, 0, 0.6744], ["N", "2a", 0.3287, 0, 0.0038], ["N", "2a", 0.4301, 0, 0.6711], ["N", "2a", 0.792, 0, 0.9683], ["N", "2a", 0.9101, 0, 0.6752], ["N", "4b", 0.0777, 0.2775, 0.5267], ["N", "4b", 0.1548, 0.2452, 0.1754]], "relaxed_in": "r²SCAN", "starting_structure": "an ordered model of a disordered alloy, made by putting other elements into a structure from the Materials Project or the Crystallography Open Database and relaxing it with the learned potential PET-OMat"}, "values": {"host_band_gap_eV": 3.43, "stable_charges": [3, 2, 1, 0, -1, -3], "further_charges_may_be_stable": true, "transition_levels": [{"charges": "+3/+2", "above_valence_band_eV": 0.25, "below_conduction_band_eV": 3.18}, {"charges": "+2/+1", "above_valence_band_eV": 1.07, "below_conduction_band_eV": 2.36}, {"charges": "+1/0", "above_valence_band_eV": 1.17, "below_conduction_band_eV": 2.26}, {"charges": "0/-1", "above_valence_band_eV": 2.44, "below_conduction_band_eV": 0.98}, {"charges": "-1/-3", "above_valence_band_eV": 3.33, "below_conduction_band_eV": 0.1}], "capture_of_a_carrier": {"charge_before": 1, "captures": "electron", "zero_phonon_line_eV": 2.26, "relaxation_energy_eV": 0.92, "mean_phonon_energy_meV": 94, "huang_rhys_factor": 9.8, "classical_barrier_to_nonradiative_capture_eV": 0.48, "emission_peak_if_radiative_eV": 1.33, "emission_width_at_300_K_eV": 0.71}}, "ground_state": {"method": "r²SCAN", "program": "our DFT code", "energy_above_hull_meV_per_atom": 136, "magnetic_order": "none"}, "notes_on_the_results": {"notes": ["VASP then relaxed the perfect cell and eight of the defect's structures in HSE06, on the same lattice. The perfect cell's atoms moved by up to 0.01 Å, which gained 0.00 eV, and the defect's structures were given the same moves beforehand. The valence-band top is the perfect cell's highest level, moved by r²SCAN's step from its k-point to the true top. The gap of 3.43 eV is HSE06's by our DFT code on r²SCAN's structure, plus the 0.03 eV by which relaxing widened it at the cell's k-point.", "With r²SCAN, VASP also relaxed the states that are stable or nearly so in a larger supercell, of 128 atoms whose images lie 11.9 Å apart, and corrected them likewise. That changed their energies by +0.12 eV at +3, +0.11 eV at +2, +0.04 eV at +1, +0.12 eV at 0, +0.23 eV at −1, +0.18 eV at −2 and +0.12 eV at −3. HSE06 wasn't run in that cell, and its energies at those charges are given the same changes. A still larger cell might move a level by up to as much again, either way.", "As the Fermi level rises through the gap, the defect's charge goes from +3 to +2, then +1, then 0, then −1, then −3. (+3/+2) lies 0.25 eV above the valence-band top and 3.18 eV below the conduction-band bottom. (+2/+1) lies 1.07 eV above the valence-band top and 2.36 eV below the conduction-band bottom. (+1/0) lies 1.17 eV above the valence-band top and 2.26 eV below the conduction-band bottom. (0/−1) lies 2.44 eV above the valence-band top and 0.98 eV below the conduction-band bottom. (−1/−3) lies 3.33 eV above the valence-band top and 0.10 eV below the conduction-band bottom. It takes more than one electron at once (negative U), and there the charge −2 lies 0.86 eV higher.", "Counting from the valence-band top, the study from r²SCAN's energies, in HSE06's gap of 3.40 eV on r²SCAN's structure, has (+3/+2) at 0.21 eV; (+2/+1) at 1.01 eV; (+1/0) at 1.14 eV; (0/−1) at 2.45 eV; (−1/−3) at 3.15 eV.", "At a charge of −3, it has 6 Ga at 1.95 to 2.15 Å. At a charge of −1, it has 1 N at 1.47 Å, and one N atom has moved 0.8 Å away from it. At a charge of 0, with one unpaired electron and 60% of the atoms' spin on one N, it has 1 N at 1.39 Å and 1 B at 1.49 Å, and one N atom has moved 0.7 Å away from it. At a charge of +1, it has 1 N at 1.28 Å and 1 B at 1.49 Å. At a charge of +2, with one unpaired electron and 73% of the atoms' spin on two N, it has 1 N at 1.18 Å, and one Ga atom has moved 1.0 Å away from it.", "The defect's own relaxation in HSE06 gained 0.10 eV at +3, 0.04 eV at +2, 0.04 eV at +1, 0.01 eV at 0, 0.02 eV at −1, 0.01 eV at −2 and 0.02 eV at −3.", "At a charge of +1 the defect can capture an electron from the conduction-band bottom, which frees 2.26 eV. The atoms then move, by 1.8 amu^½ Å in mass-weighted distance, and give 0.92 eV to phonons, so the emission peaks at 1.33 eV. Of that relaxation, 0.20 eV is the correction for the cell's size, mostly for the ions' polarisation beyond it. The motion and its forces are only those within the cell. By the forces that set off that motion, the phonons' mean energy is 94 meV, and so the Huang–Rhys factor is 9.8. That makes the band 0.69 eV wide at half its height in the cold, and 0.71 eV at 300 K. The two states' parabolas cross 0.48 eV up, which is the classical barrier to capture without light. Any error in HSE06's gap passes into these energies. Stiff modes rule the phonons' mean energy, so the Huang–Rhys factor is a lower bound. In our one test, HSE06 put the emission of C in GaN 0.6 eV too low.", "That near the valence-band top, and at so high a charge, (+3/+2) may not lie in the gap at all, given the error of the correction for the cell's size. That near the conduction-band bottom, and at so high a charge, (−1/−3) may not lie in the gap at all, given the error of the correction for the cell's size. The search stops at a charge of +3, though the defect has more electrons to lose. So a level may be missing where the Fermi level is low.", "The charge +1 is stable by only 0.05 eV, which is within this method's error, so it may not be stable at all. HSE06 often makes so wide a gap too narrow, by a few tenths of an eV or, in the widest, by over 2 eV, so levels may lie further from one edge or both than is given, and one just inside the true gap may be missed."]}, "run_times": {"this_property": ["Our DFT code, r²SCAN single point (16 atoms, 63 k-points): 9 s on 4 vCPUs (AMD EPYC 9R45).", "Our DFT code, HSE06 single point with band energies (16 atoms, 63 k-points, bands at 2 k-points): 90 s on 16 vCPUs (AMD EPYC).", "Our DFT code, r²SCAN single point with band energies (16 atoms, 108 k-points, bands at 4 k-points): 35 s on 4 vCPUs (Intel Xeon).", "Our DFT code, r²SCAN DFPT Γ-point phonons, permittivity and Born charges with their ground state (16 atoms, 100 k-points, further k-points of its own for the field's response): 64 s on 16 vCPUs (AMD EPYC).", "pydefect, finite-size charge corrections, 130 runs: 2 to 4 s each on 4 vCPUs, summing to 5.2 min.", "Its runs, timed or not, include those on the perfect crystal, and the semilocal search for the defect's structures."]}}